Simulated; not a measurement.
{"formula": "TmN", "space_group": "Fm-3m", "property": "lattice thermal conductivity", "of": {"temperature_K": 600}, "method": {"name": "the phonons' Boltzmann equation with three-phonon, four-phonon and isotope scattering, and wave-like tunnelling between branches, on forces from r²SCAN", "program": "Our DFT code, phono3py 4.13 and FourPhonon 1.3, with our own scripts for the force constants", "known_error": "In our test of r²SCAN near 300 K on 44 crystals that are bonded in three dimensions, it lay typically 13% above single crystals' measured values and 50% above polycrystals', and one in ten was off by a factor of 2."}, "notes": ["In our runs in r²SCAN the transverse optical mode of such rare-earth nitrides was soft, and imaginary in LaN, NdN and SmN, whose measured structures are cubic. Other calculations also find cubic LaN unstable at 0 K, but stable at 500 K (Chen et al., arXiv:2104.12879). So the real mode may be much stiffer at room temperature, and any value that rests on it is doubtful.", "The conductivity is a mean over directions, for the perfect lattice as it is at 0 K, whether or not that survives to this temperature.", "The force constants were fitted to the forces in 72 randomly displaced supercells, with Born charges found by perturbation theory in our DFT code with r²SCAN.", "The strongest bonds set the cubic forces' share, which says little of a loosely held atom.", "The carriers' medians are weighted by the heat that each mode carries, and that of the free path needn't be the product of the other two. These medians follow whichever modes still carry the heat, so more scattering can raise them.", "Branches are counted from the lowest at each wavevector.", "The phonons' mesh has 9,261 wavevectors, and a listed mode's share of the heat is that of all its equivalent wavevectors together. The modes nearest Γ also stand for the longer waves that the mesh misses, so their shares, and those of the lowest frequencies, depend on the mesh. The four-phonon rates are sampled at random, so the lifetime and share of a mode that is scattered mostly that way can be far off.", "Tunnelling between branches is in the conductivity, and is left out of the shares of the heat and of the medians.", "The grains' walls are taken to scatter every phonon.", "The 4f levels of Tm, which scatter phonons and hold heat in a real crystal, are left out.", "Wavevectors q are in the reciprocal axes of the conventional cell.", "Our tests of these vibrations against measurement had no crystal with a partly filled 4f shell in the core.", "The remaining notes are on the crystal's structure and ground state.", "Tm is calculated as trivalent, with its 4f electrons held in the core, so their moment and levels are left out. Its PAW file is pslibrary's, regenerated with an added f projector that was set by agreement with VASP.", "Tm's empty 4f level may really lie below the conduction band, and narrow the gap."], "structure": {"cell": {"a": 4.783}, "sites": [["Tm", "4a", 0, 0, 0], ["N", "4b", 0.5, 0.5, 0.5]], "relaxed_in": "r²SCAN", "starting_structure": "a measured one from the Crystallography Open Database"}, "values": {"conductivity_W_per_m_K": 12, "isotopically_pure_conductivity_W_per_m_K": 12, "conductivity_in_100_nm_grains_W_per_m_K": 8.7, "frequency_below_which_heat_is_carried_in_100_nm_grains_cm-1": {"50%": 128, "90%": 370}, "percent_of_heat_by_the_lowest_three_branches_in_100_nm_grains": 83, "lattice_thermal_diffusivity_mm2_per_s": 4.0, "isochoric_heat_capacity_MJ_per_m3_K": 2.88, "heat_carriers": {"median_free_path_nm": 15, "median_speed_km_per_s": 3.0, "median_lifetime_ps": 5.8, "percent_of_heat_capacity_that_carries_half_the_heat": 4.4}, "frequency_below_which_heat_is_carried_cm-1": {"50%": 116, "90%": 351}, "percent_of_heat_by_frequency_cm-1": {"0 to 50": 18, "50 to 100": 22, "100 to 150": 35, "150 to 200": 11, "200 to 250": 1, "250 to 300": 0, "300 to 350": 2, "350 to 400": 6, "over 400": 4}, "percent_of_heat_by_branch": {"1": 15, "2": 36, "3": 37, "4": 5, "5": 6, "6": 2}, "modes_that_carry_the_most_heat": [{"branch": 3, "at": "q = (1/21, 1/21, 1/21)", "equivalent_wavevectors": 8, "frequency_cm-1": 34, "speed_km_per_s": 5.9, "lifetime_ps": 99, "percent_of_heat": 7.1}, {"branch": 1, "at": "q = (2/21, 0, 0)", "equivalent_wavevectors": 6, "frequency_cm-1": 24, "speed_km_per_s": 3.4, "lifetime_ps": 120, "percent_of_heat": 2.1}, {"branch": 2, "at": "q = (2/21, 0, 0)", "equivalent_wavevectors": 6, "frequency_cm-1": 24, "speed_km_per_s": 3.4, "lifetime_ps": 120, "percent_of_heat": 2.1}, {"branch": 2, "at": "q = (2/21, 2/21, 0)", "equivalent_wavevectors": 12, "frequency_cm-1": 33, "speed_km_per_s": 3.3, "lifetime_ps": 74, "percent_of_heat": 2.0}, {"branch": 3, "at": "q = (1/7, 1/21, 1/21)", "equivalent_wavevectors": 24, "frequency_cm-1": 64, "speed_km_per_s": 5.5, "lifetime_ps": 10, "percent_of_heat": 1.4}, {"branch": 3, "at": "q = (5/21, 1/7, 1/21)", "equivalent_wavevectors": 48, "frequency_cm-1": 108, "speed_km_per_s": 4.8, "lifetime_ps": 6.5, "percent_of_heat": 1.2}, {"branch": 3, "at": "q = (2/21, 2/21, 0)", "equivalent_wavevectors": 12, "frequency_cm-1": 55, "speed_km_per_s": 5.7, "lifetime_ps": 15, "percent_of_heat": 1.2}, {"branch": 3, "at": "q = (1/7, 1/7, 1/21)", "equivalent_wavevectors": 24, "frequency_cm-1": 83, "speed_km_per_s": 5.4, "lifetime_ps": 9.8, "percent_of_heat": 1.2}], "heat_capacity_weighted_anharmonic_linewidth_percent_of_frequency": 3.4, "cubic_forces_at_classical_thermal_displacements_percent_of_harmonic": 16, "four_phonon_percent_of_heat_carrying_phonons_scattering": 21, "tunnelling_percent_of_conductivity": 2}, "ground_state": {"method": "r²SCAN", "program": "our DFT code", "energy_above_hull_meV_per_atom": 0, "magnetic_order_without_4f_moments": "none"}, "notes_on_the_results": {"notes": ["The conductivity would be 33% higher without four-phonon scattering, and 5% lower in the relaxation-time approximation.", "Our own correction for the longest sound waves, which phono3py's mesh samples poorly, gives 6% of the conductivity.", "By the fitted force constants, the lowest optical mode at Γ is 208 cm⁻¹, with 92% of its kinetic energy on N; and the lowest mode of the waves that double the cell, at L, is 104 cm⁻¹, moving the atoms mostly across the wavevector, with 100% of its kinetic energy on Tm. A mode can be low because its atoms are heavy, so these shares needn't show which atom is held most loosely.", "A separate calculation of its harmonic spectrum, by frozen waves, found no imaginary mode at its own wavevectors.", "The remaining notes are on the crystal's structure and ground state.", "At its size, the gap in r²SCAN is typically 20 to 40% too narrow, by our tests, and can be under half the real one."]}, "run_times": {"this_property": ["Drawing of randomly displaced supercells: 1 s on 4 vCPUs (Intel Xeon).", "Our DFT code, r²SCAN single point, 72 runs: from 11 s (18 atoms, 20 k-points) to 27 s (32 atoms, 18 k-points) on 4 vCPUs (AMD EPYC), summing to 21 min.", "Our DFT code, r²SCAN single point, 4 runs (30 atoms): from 12 s (32 k-points) to 15 s (36 k-points) on 16 vCPUs, summing to 57 s.", "Our DFT code, r²SCAN DFPT permittivity and Born charges with their ground state (2 atoms, 9×9×9 k-mesh, 12×12×12 k-mesh for the field's response in a reduced basis, 16×16×16 k-mesh for the sum of the electric susceptibility): 24 s on 4 vCPUs (AMD EPYC).", "phono3py and FourPhonon, phonon Boltzmann transport with three-phonon scattering and randomly sampled four-phonon processes, after a fit of force constants to given forces (2 atoms, 9,261 three-phonon q-points): 1.8 min on 16 vCPUs (AMD EPYC).", "Together these used 2.2 vCPU-hours."]}}